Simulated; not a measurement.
{"material": "amorphous Zr₀.₉Ti₀.₁O₂ on monolayer MoSe₂", "family": "amorphous insulators on monolayer channels", "design": {"channel": "MoSe2", "host": "Zr", "guest": "Ti", "share": 0.1, "nitrogen": 0}, "what": "one periodic stack of amorphous Zr₀.₉Ti₀.₁O₂ and monolayer MoSe₂, with two interfaces", "formula": "Mo12Ti4Zr36H8O84Se24", "method": "A stack is periodic, with one perfect trigonal prismatic sheet of 12 formula units between the two faces of a film of the insulator. The film was melted and quenched alone by the learned potential PET-MAD, with every mass set to 25 u, and four hydrogens on each face, which extra anions balance (two H₂O in an oxide). Restraints kept it within 21 Å, the anions apart, and each hydrogen on an anion near its face. That potential, with D3's dispersion, laid the sheet on the film and set the stack's height. Then r²SCAN+rVV10 relaxed its atoms for up to about eight steps at Γ, and r²SCAN at one other k-point lined up the sheet and the film's middle by the potentials at their atoms. The insulator's edges are medians over 6 cells of the glass alone, which PET-MAD quenched and r²SCAN relaxed. They are from PBE0 with 1/ε∞ of exact exchange, in one snapshot of PET-MAD's zero-point and 300 K vibrations. The sheet is cut from the 2H crystal, as r²SCAN+rVV10 relaxes that. Its edges are the free sheet's in HSE06, each moved as spin–orbit coupling moves r²SCAN's. The code is our DFT code, but for the crystal, the spin–orbit shifts and the glass's ε∞, which are VASP's.", "check_against_measurements": {"summary": "This method failed its check, against 20 barriers for holes by photoemission on MoS₂ and WS₂ of one or more layers. A change of insulator was 1.31 eV off (root mean square), where 0.5 was allowed and predicting no change gives 1.28. The values were 1.0 eV off, and the worst, one each of TiO₂ and ZnO, 2.5 eV. Three changes of channel on silica were 0.95 eV off, against 0.57. Six conduction edges by internal photoemission were from 0.4 eV too low to 1.4 eV too high. These figures are from before hydrogen was tethered to the anions in the melt. The channel's gap, which the barrier for electrons subtracts, is unchecked, as are the density, the permittivity and the bonds.", "properties": {}}, "caveats": ["The barriers rest on the dipoles of the film's faces, which the potential and the assumed amount of hydrogen set, and the standard errors leave that out. The potential feels no long-range field, and nothing keeps a film unpolarised. So a stack's barriers are for the film's middle, between faces whose own can differ by 2 eV. An insulator that is grown on a sheet may meet it quite differently, and its screening of the sheet's gap isn't included.", "A stack has a gap if r²SCAN gives it over 0.3 eV at its one k-point. The others are averaged in, and the mean is unsound if they are the majority.", "By our own rule, a cell is partly crystallised if its cations' strongest Bragg peak is over half a perfect crystal's. Glassy ones have 0.15 to 0.4 of it, and some lie between.", "The hybrid's gaps of these glasses can miss those of real films by about 2 eV either way. Silica's is 9.9 eV against a measured 8.9 (Afanas'ev and Stesmans, 2000).", "The quick quench leaves defects in some films, such as molecules of water, or silicon with under four anions."], "this_stack": {"electron_barrier_ev": 1.052, "hole_barrier_ev": 2.674, "r2scan_gap_at_one_k_point_ev": 1.901}, "mean_of_all_stacks": {"electron_barrier_ev": 1.371, "hole_barrier_ev": 2.355, "percent_with_a_gap": 100.0}, "partly_crystallised": false, "strongest_bragg_peak_of_the_cations": 0.273, "closest_pair_across_without_hydrogen": {"atoms": "Se–O", "angstrom": 3.01}, "hydrogens_on_no_anion": 0, "oxygens_with_two_or_more_hydrogens": 1, "quench_ps": 14.7, "structure_from_learned_potential": {"lattice_angstrom": [[11.46, 0.0, 0.0], [-5.73, 9.924, 0.0], [0.0, 0.0, 25.102]], "sites_fractional": [["Mo", 0.1467, 0.6444, 0.0666], ["Se", 0.813, 0.3103, 0.0011], ["Se", 0.8131, 0.311, 0.1328], ["Mo", 0.3138, 0.9776, 0.0664], ["Se", 0.9797, 0.6434, 0.0004], ["Se", 0.9804, 0.6452, 0.132], ["Mo", 0.147, 0.1428, 0.0668], ["Se", 0.8122, 0.8102, 0.0011], ["Se", 0.8137, 0.8104, 0.133], ["Mo", 0.3119, 0.4748, 0.0677], ["Se", 0.9794, 0.143, 0.0012], ["Se", 0.9804, 0.1438, 0.1329], ["Mo", 0.4797, 0.8105, 0.0675], ["Se", 0.1463, 0.4764, 0.001], ["Se", 0.1462, 0.4775, 0.1324], ["Mo", 0.48, 0.3099, 0.0671], ["Se", 0.1469, 0.9774, 0.0002], ["Se", 0.1467, 0.9753, 0.1317], ["Mo", 0.6468, 0.6434, 0.0674], ["Se", 0.3135, 0.31, 0.0011], ["Se", 0.313, 0.309, 0.1332], ["Mo", 0.8129, 0.9766, 0.0673], ["Se", 0.4778, 0.6408, 0.003], ["Se", 0.4786, 0.6425, 0.1331], ["Mo", 0.646, 0.1442, 0.0674], ["Se", 0.3144, 0.8106, 0.0006], ["Se", 0.3126, 0.8108, 0.1328], ["Mo", 0.8132, 0.4775, 0.0669], ["Se", 0.481, 0.1447, 0.0008], ["Se", 0.4789, 0.1433, 0.1331], ["Mo", 0.9799, 0.8107, 0.0661], ["Se", 0.6467, 0.4774, 0.001], ["Se", 0.6466, 0.4767, 0.1331], ["Mo", 0.9794, 0.3102, 0.0671], ["Se", 0.6468, 0.9781, 0.002], ["Se", 0.6461, 0.9773, 0.1333], ["O", 0.8948, 0.2574, 0.5359], ["Zr", 0.1128, 0.4902, 0.2886], ["Zr", 0.5945, 0.9023, 0.4145], ["O", 0.7833, 0.027, 0.3774], ["O", 0.5011, 0.5171, 0.4493], ["Zr", 0.8838, 0.9478, 0.4332], ["O", 0.4337, 0.0938, 0.8479], ["O", 0.0027, 0.9291, 0.6341], ["O", 0.7764, 0.2879, 0.3652], ["O", 0.8421, 0.6138, 0.3661], ["Zr", 0.0643, 0.2712, 0.5051], ["O", 0.5562, 0.5774, 0.7922], ["O", 0.9847, 0.3832, 0.4344], ["O", 0.7339, 0.0143, 0.4808], ["O", 0.3724, 0.2496, 0.4502], ["O", 0.2596, 0.5131, 0.364], ["O", 0.6168, 0.7952, 0.9097], ["O", 0.7076, 0.3947, 0.8409], ["Zr", 0.8854, 0.7754, 0.6894], ["O", 0.2362, 0.2247, 0.3549], ["O", 0.2167, 0.9425, 0.4919], ["O", 0.7509, 0.3056, 0.7388], ["Zr", 0.1273, 0.721, 0.5222], ["O", 0.9945, 0.4947, 0.2328], ["Zr", 0.4234, 0.6343, 0.3014], ["O", 0.6133, 0.6716, 0.5475], ["Zr", 0.0507, 0.7555, 0.3742], ["O", 0.7457, 0.5713, 0.4656], ["O", 0.4667, 0.7923, 0.3576], ["Zr", 0.4051, 0.5815, 0.5138], ["O", 0.2784, 0.4998, 0.2569], ["Zr", 0.6536, 0.8689, 0.5441], ["Zr", 0.2712, 0.1077, 0.3093], ["O", 0.0058, 0.8903, 0.4023], ["O", 0.3122, 0.1195, 0.5988], ["O", 0.6725, 0.5699, 0.7025], ["Ti", 0.7436, 0.2203, 0.6798], ["O", 0.4901, 0.0804, 0.7505], ["O", 0.9744, 0.1382, 0.741], ["O", 0.7468, 0.1402, 0.8253], ["O", 0.14, 0.5622, 0.6457], ["Zr", 0.4811, 0.8887, 0.7352], ["O", 0.8069, 0.886, 0.7042], ["O", 0.3202, 0.8357, 0.7777], ["O", 0.0408, 0.5576, 0.3532], ["O", 0.0423, 0.9136, 0.7471], ["Zr", 0.3745, 0.0763, 0.4565], ["O", 0.1743, 0.0987, 0.2453], ["O", 0.8256, 0.8594, 0.5044], ["Ti", 0.9534, 0.8189, 0.8088], ["O", 0.2457, 0.6438, 0.4937], ["O", 0.2809, 0.7142, 0.2895], ["Zr", 0.7971, 0.0341, 0.7789], ["O", 0.6582, 0.4611, 0.5595], ["Zr", 0.1678, 0.1778, 0.7456], ["O", 0.1171, 0.1456, 0.5438], ["O", 0.8473, 0.9126, 0.8215], ["Zr", 0.4608, 0.5123, 0.7149], ["O", 0.4676, 0.3506, 0.6595], ["O", 0.209, 0.1201, 0.8129], ["O", 0.1614, 0.3937, 0.5691], ["O", 0.8219, 0.6559, 0.6205], ["O", 0.5749, 0.0095, 0.56], ["Zr", 0.6885, 0.159, 0.5056], ["O", 0.134, 0.1927, 0.6576], ["Zr", 0.3344, 0.389, 0.3975], ["O", 0.8891, 0.6689, 0.7581], ["O", 0.2347, 0.4246, 0.4608], ["Zr", 0.5676, 0.2074, 0.3517], ["Zr", 0.6628, 0.5988, 0.3926], ["O", 0.5827, 0.7476, 0.2582], ["O", 0.432, 0.7199, 0.5731], ["O", 0.2452, 0.7794, 0.3961], ["Zr", 0.9955, 0.4168, 0.6025], ["Zr", 0.9165, 0.2257, 0.3769], ["Zr", 0.1655, 0.5642, 0.4211], ["O", 0.1038, 0.8489, 0.8403], ["O", 0.3951, 0.6593, 0.8443], ["O", 0.2866, 0.0954, 0.7175], ["Ti", 0.3373, 0.8532, 0.3332], ["O", 0.1872, 0.8876, 0.3165], ["Zr", 0.7918, 0.6745, 0.5382], ["Zr", 0.6471, 0.7497, 0.8376], ["O", 0.0061, 0.1555, 0.4351], ["Zr", 0.6816, 0.4589, 0.6367], ["O", 0.8111, 0.3914, 0.6365], ["Zr", 0.3359, 0.6635, 0.6424], ["O", 0.9036, 0.2353, 0.6496], ["O", 0.2965, 0.3732, 0.748], ["O", 0.5359, 0.3306, 0.7602], ["O", 0.7862, 0.9684, 0.5995], ["O", 0.0154, 0.2963, 0.3126], ["O", 0.4155, 0.8804, 0.6579], ["O", 0.7321, 0.3417, 0.4783], ["O", 0.4055, 0.4043, 0.5402], ["Zr", 0.287, 0.306, 0.6051], ["O", 0.6146, 0.3782, 0.3972], ["O", 0.5209, 0.0161, 0.3119], ["Zr", 0.6311, 0.2175, 0.8086], ["O", 0.4932, 0.524, 0.3452], ["Zr", 0.2629, 0.9815, 0.7933], ["O", 0.375, 0.0683, 0.3749], ["O", 0.0224, 0.6404, 0.4462], ["O", 0.4693, 0.232, 0.2942], ["Zr", 0.7054, 0.5243, 0.7885], ["O", 0.993, 0.5502, 0.5529], ["O", 0.7068, 0.7875, 0.4016], ["Ti", 0.4637, 0.2077, 0.7077], ["Zr", 0.5554, 0.3818, 0.4903], ["Zr", 0.9202, 0.0614, 0.6574], ["O", 0.5648, 0.1788, 0.651], ["O", 0.6972, 0.0496, 0.7094], ["O", 0.4404, 0.6875, 0.7119], ["O", 0.9952, 0.7906, 0.5382], ["O", 0.2352, 0.8599, 0.5837], ["O", 0.5149, 0.7678, 0.473], ["O", 0.3615, 0.4957, 0.6426], ["Zr", 0.126, 0.9785, 0.5699], ["Zr", 0.8403, 0.4595, 0.4169], ["O", 0.781, 0.6768, 0.8449], ["O", 0.5571, 0.0637, 0.4348], ["Zr", 0.4231, 0.0156, 0.6], ["O", 0.6062, 0.8664, 0.7887], ["O", 0.5045, 0.1738, 0.5199], ["H", 0.5777, 0.9905, 0.2928], ["H", 0.9073, 0.4865, 0.2341], ["H", 0.6454, 0.775, 0.2293], ["H", 0.1228, 0.1066, 0.217], ["H", 0.529, 0.7831, 0.9169], ["H", 0.361, 0.7121, 0.8264], ["H", 0.3483, 0.5716, 0.8277], ["H", 0.4082, 0.1279, 0.8782]]}, "structure_after_r2scan": {"lattice_angstrom": [[11.46, 0.0, 0.0], [-5.73, 9.924, 0.0], [0.0, 0.0, 25.102]], "sites_fractional": [["Mo", 0.0998, 0.6041, 0.0702], ["Se", 0.7656, 0.2709, 0.0041], ["Se", 0.7669, 0.2727, 0.1369], ["Mo", 0.2659, 0.9376, 0.0704], ["Se", 0.933, 0.6047, 0.0038], ["Se", 0.9325, 0.6056, 0.1353], ["Mo", 0.0999, 0.1043, 0.0703], ["Se", 0.7674, 0.7723, 0.0043], ["Se", 0.7664, 0.7712, 0.1364], ["Mo", 0.2651, 0.4366, 0.0701], ["Se", 0.9325, 0.1042, 0.0043], ["Se", 0.9334, 0.1051, 0.1366], ["Mo", 0.4325, 0.7718, 0.0708], ["Se", 0.0988, 0.4373, 0.0038], ["Se", 0.1004, 0.4373, 0.1361], ["Mo", 0.4327, 0.2716, 0.0704], ["Se", 0.1001, 0.9383, 0.0037], ["Se", 0.0994, 0.9374, 0.1364], ["Mo", 0.5999, 0.6047, 0.0701], ["Se", 0.266, 0.2705, 0.0039], ["Se", 0.2663, 0.2717, 0.1366], ["Mo", 0.7659, 0.9381, 0.0706], ["Se", 0.4311, 0.6034, 0.0052], ["Se", 0.4322, 0.6036, 0.1363], ["Mo", 0.5995, 0.1056, 0.071], ["Se", 0.2664, 0.7713, 0.0042], ["Se", 0.2653, 0.7706, 0.137], ["Mo", 0.7656, 0.4378, 0.07], ["Se", 0.433, 0.1048, 0.0044], ["Se", 0.4318, 0.1047, 0.137], ["Mo", 0.9335, 0.7722, 0.07], ["Se", 0.5991, 0.4379, 0.0038], ["Se", 0.5995, 0.4382, 0.1365], ["Mo", 0.9327, 0.2715, 0.0703], ["Se", 0.5996, 0.9399, 0.005], ["Se", 0.5992, 0.9384, 0.1371], ["O", 0.9052, 0.2674, 0.5353], ["Zr", 0.1236, 0.4973, 0.2893], ["Zr", 0.6098, 0.9114, 0.4124], ["O", 0.7987, 0.036, 0.3761], ["O", 0.5157, 0.5269, 0.4486], ["Zr", 0.8995, 0.9574, 0.4327], ["O", 0.445, 0.1104, 0.8385], ["O", 0.0189, 0.9413, 0.636], ["O", 0.7884, 0.2967, 0.3655], ["O", 0.8576, 0.6251, 0.366], ["Zr", 0.075, 0.2821, 0.5044], ["O", 0.5665, 0.588, 0.788], ["O", 0.9976, 0.3927, 0.435], ["O", 0.7506, 0.0238, 0.4791], ["O", 0.3887, 0.2597, 0.4494], ["O", 0.2712, 0.5216, 0.3634], ["O", 0.6058, 0.7734, 0.9098], ["O", 0.7177, 0.4039, 0.8392], ["Zr", 0.9001, 0.7843, 0.6891], ["O", 0.2515, 0.2343, 0.3547], ["O", 0.224, 0.9497, 0.4881], ["O", 0.7811, 0.3313, 0.7398], ["Zr", 0.1413, 0.7329, 0.5212], ["O", 0.9974, 0.5027, 0.2392], ["Zr", 0.435, 0.6398, 0.3], ["O", 0.6292, 0.6808, 0.5453], ["Zr", 0.0664, 0.7659, 0.3736], ["O", 0.7595, 0.5803, 0.4645], ["O", 0.482, 0.8003, 0.3556], ["Zr", 0.4227, 0.5937, 0.5126], ["O", 0.2877, 0.5056, 0.2566], ["Zr", 0.6701, 0.8799, 0.5428], ["Zr", 0.2811, 0.1159, 0.3076], ["O", 0.0203, 0.9011, 0.3999], ["O", 0.3246, 0.1329, 0.5989], ["O", 0.6836, 0.578, 0.7007], ["Ti", 0.7566, 0.2352, 0.6824], ["O", 0.5443, 0.1116, 0.7376], ["O", 0.9931, 0.1489, 0.7431], ["O", 0.7641, 0.1525, 0.8244], ["O", 0.1562, 0.5834, 0.6416], ["Zr", 0.5017, 0.9083, 0.7322], ["O", 0.8235, 0.8939, 0.707], ["O", 0.3418, 0.8718, 0.7724], ["O", 0.0532, 0.5656, 0.3549], ["O", 0.0585, 0.9178, 0.751], ["Zr", 0.3866, 0.0831, 0.4553], ["O", 0.1641, 0.1034, 0.2494], ["O", 0.8442, 0.8707, 0.5042], ["Ti", 0.9518, 0.8206, 0.8117], ["O", 0.2598, 0.6543, 0.4937], ["O", 0.2919, 0.7202, 0.289], ["Zr", 0.8144, 0.0437, 0.78], ["O", 0.6729, 0.4688, 0.5586], ["Zr", 0.1884, 0.1995, 0.744], ["O", 0.1282, 0.1558, 0.5436], ["O", 0.8537, 0.9174, 0.8238], ["Zr", 0.4753, 0.5298, 0.7108], ["O", 0.4743, 0.363, 0.6592], ["O", 0.2239, 0.1402, 0.8122], ["O", 0.1712, 0.4019, 0.5689], ["O", 0.8314, 0.6645, 0.6199], ["O", 0.5958, 0.0229, 0.5595], ["Zr", 0.7026, 0.1674, 0.5038], ["O", 0.1457, 0.2056, 0.6575], ["Zr", 0.3473, 0.3972, 0.3976], ["O", 0.898, 0.6769, 0.7585], ["O", 0.2484, 0.4349, 0.4605], ["Zr", 0.5804, 0.2214, 0.3489], ["Zr", 0.6768, 0.6084, 0.3914], ["O", 0.5956, 0.7464, 0.2571], ["O", 0.454, 0.7366, 0.5711], ["O", 0.261, 0.7894, 0.3948], ["Zr", 0.0075, 0.4305, 0.602], ["Zr", 0.9282, 0.2346, 0.3767], ["Zr", 0.1792, 0.5732, 0.4212], ["O", 0.1022, 0.8572, 0.8455], ["O", 0.4001, 0.6558, 0.8375], ["O", 0.3029, 0.1049, 0.7191], ["Ti", 0.3519, 0.861, 0.3314], ["O", 0.2042, 0.8981, 0.3159], ["Zr", 0.8072, 0.6828, 0.5379], ["Zr", 0.6473, 0.7525, 0.8367], ["O", 0.0198, 0.1656, 0.4349], ["Zr", 0.6911, 0.4634, 0.6358], ["O", 0.832, 0.4102, 0.6389], ["Zr", 0.3527, 0.6853, 0.6392], ["O", 0.9154, 0.2485, 0.6493], ["O", 0.3112, 0.3953, 0.7464], ["O", 0.5489, 0.3397, 0.758], ["O", 0.7988, 0.9734, 0.6004], ["O", 0.0281, 0.3037, 0.3128], ["O", 0.4372, 0.9022, 0.6548], ["O", 0.7387, 0.348, 0.4761], ["O", 0.419, 0.4143, 0.5397], ["Zr", 0.2969, 0.3196, 0.6042], ["O", 0.6287, 0.3915, 0.3939], ["O", 0.5335, 0.0258, 0.3115], ["Zr", 0.6484, 0.2287, 0.8066], ["O", 0.5044, 0.532, 0.3455], ["Zr", 0.2494, 0.9824, 0.7949], ["O", 0.3909, 0.0852, 0.3739], ["O", 0.038, 0.653, 0.446], ["O", 0.4781, 0.239, 0.2909], ["Zr", 0.7138, 0.5311, 0.7867], ["O", 0.0027, 0.5592, 0.5504], ["O", 0.7215, 0.7973, 0.4021], ["Ti", 0.477, 0.2195, 0.7055], ["Zr", 0.5684, 0.3918, 0.4897], ["Zr", 0.9267, 0.0728, 0.6591], ["O", 0.5882, 0.2129, 0.6447], ["O", 0.7322, 0.0637, 0.7067], ["O", 0.4561, 0.7065, 0.7086], ["O", 0.0103, 0.8013, 0.5411], ["O", 0.2585, 0.877, 0.5797], ["O", 0.5303, 0.7777, 0.4713], ["O", 0.3738, 0.5135, 0.6394], ["Zr", 0.1379, 0.9912, 0.5706], ["Zr", 0.8541, 0.4702, 0.4162], ["O", 0.7825, 0.6793, 0.8443], ["O", 0.5676, 0.0682, 0.4346], ["Zr", 0.4431, 0.0376, 0.5963], ["O", 0.6185, 0.8809, 0.7884], ["O", 0.5136, 0.177, 0.5203], ["H", 0.5918, 0.004, 0.2913], ["H", 0.9333, 0.5305, 0.2308], ["H", 0.6524, 0.7649, 0.2264], ["H", 0.1073, 0.1336, 0.2339], ["H", 0.5152, 0.7292, 0.9237], ["H", 0.3638, 0.7119, 0.8256], ["H", 0.3554, 0.5741, 0.8164], ["H", 0.4254, 0.1638, 0.8628]]}, "definitions": "The barrier for holes is the channel's valence edge less the insulator's, and that for electrons is the insulator's conduction edge less the channel's. By our own rule, the glass's valence edge passes over one filled level for every 20 anions, which in oxides usually puts it 0.2 to 0.7 eV under the highest, and with nitrogen can put it further. Its conduction edge passes over up to as many empty levels that are spread over fewer than ten atoms.", "run_times": ["r²SCAN and HSE06 on the channel in our DFT code, 2 runs (3 to 12 atoms): 10 to 58 s each on 16 vCPUs (AMD EPYC).", "melt, quench and vibrations of the glass with PET-MAD, 6 runs (99 atoms): 1,673 to 2,534 s each on 4 vCPUs (AMD EPYC, Intel Xeon).", "r²SCAN relaxation of the glass in our DFT code, 6 runs (99 atoms): 88 to 442 s each on 16 vCPUs (AMD EPYC, Intel Xeon).", "levels of the glass in our DFT code, once with HSE06 and twice with dielectric-dependent PBE0, 6 runs (99 atoms): 208 to 513 s each on 16 vCPUs (AMD EPYC, Intel Xeon).", "melt and quench of the film with PET-MAD, 16 runs (132 atoms): 1,542 to 2,679 s each on 4 vCPUs (AMD EPYC).", "relaxation of the sheet on the film with PET-MAD and D3, 16 runs (168 atoms): 608 to 863 s each on 4 vCPUs (AMD EPYC).", "r²SCAN+rVV10 relaxation of the stack in our DFT code, 16 runs (168 atoms): 90 to 227 s each on 16 vCPUs (AMD EPYC, Intel Xeon)."]}